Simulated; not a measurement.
{"series": "Core levels after a step on α-cristobalite SiO₂(101) with 4.9 single silanols per nm²: first MCl₃ binds at O–H and loses Cl as HCl; and in this step H₂O replaces the grafted group's Cl with OH, releasing HCl", "what_changes": "the central atom M", "about": "These values are gathered from the members' own records, and the series may have further members that aren't given here. A pair of members is compared in the methods that have both. The methods disagree on it if two put it in opposite orders, each by more than any stated margin, and it's otherwise too close to tell if one is within that margin. Signs are counted likewise. A percentage is null where the mean size is within the margin. Agreement between methods doesn't show that they're right.", "quantities": [{"quantity": "Cl 2p3/2 binding energy from the clean face's vacuum level, in eV", "methods_and_checks": ["Plane-wave PAW DFT in VASP 6.6.1, as the difference of total energies with and without a core hole, corrected on a surface for the hole's periodic images. Each functional takes the same structure, which r²SCAN+rVV10 in our DFT code relaxed, mostly from a learned potential's proposal. Each element's binding energies are tied to one measured line, so the functionals' agreement on their size shows little, and it's their changes between members that test them. The runs have a frozen core, and on our test molecules r²SCAN's 2p shifts of Al, Si, P and S were on average 6 to 7% larger than all-electron PySCF's, by up to 0.6 eV, and some metals' were off by as large a share or more. A small shift whose initial- and final-state parts nearly cancel can be off by a larger one. A member with unlike atoms of an element gives the sort that its note names. Unless the quantity names an element, that atom can be of another element from one member to the next, as the one that binds comes first. Outside metals each face has its own zero, its vacuum level, so a change of binding energy between faces includes that of their potentials, and spectra wouldn't show it as it stands. Members can differ in their site and coverage, and their own records have the known errors."], "members": [{"member": "Al", "note": "2p3/2 of Cl in AlClHO, bonded to Al; its sort is unchecked against measurements", "r²SCAN": 205.14, "HSE06": 205.14, "PBEsol": 205.15}, {"member": "B", "note": "2p3/2 of Cl in BClHO, bonded to B; its sort is unchecked against measurements", "r²SCAN": 205.78, "HSE06": 205.79, "PBEsol": 205.75}, {"member": "Sb", "note": "2p3/2 of Cl in ClHOSb, bonded to Sb; its own record has a doubt; its sort is unchecked against measurements. Its energy was slow to settle, probably as electrons drifted into a level that the hole pulls down, so every functional's value may include some or all of that transfer.", "r²SCAN": 204.96, "HSE06": 204.96, "PBEsol": 204.99}], "agreement": {"margin": 0.1, "all methods": {"on_each_member's_sign": {"agree": 3, "disagree": 0}, "on_each_pair's_order": {"agree": 3, "disagree": 0}}, "HSE06 against r²SCAN": {"on_each_member's_sign": {"agree": 3, "disagree": 0}, "on_each_pair's_order": {"agree": 3, "disagree": 0}, "mean_difference": 0.00333, "mean_absolute_difference_as_percent_of_the_mean_size": 0.0, "mean_absolute_difference_in_changes_between_members_as_percent_of_their_mean_size": 1.2}, "PBEsol against r²SCAN": {"on_each_member's_sign": {"agree": 3, "disagree": 0}, "on_each_pair's_order": {"agree": 3, "disagree": 0}, "mean_difference": 0.00333, "mean_absolute_difference_as_percent_of_the_mean_size": 0.0, "mean_absolute_difference_in_changes_between_members_as_percent_of_their_mean_size": 7.3}}}, {"quantity": "O 1s binding energy from the clean face's vacuum level, in eV", "methods_and_checks": ["Plane-wave PAW DFT in VASP 6.6.1, as the difference of total energies with and without a core hole, corrected on a surface for the hole's periodic images. Each functional takes the same structure, which r²SCAN+rVV10 in our DFT code relaxed, mostly from a learned potential's proposal. Each element's binding energies are tied to one measured line, so the functionals' agreement on their size shows little, and it's their changes between members that test them. The runs have a frozen core, and on our test molecules r²SCAN's 2p shifts of Al, Si, P and S were on average 6 to 7% larger than all-electron PySCF's, by up to 0.6 eV, and some metals' were off by as large a share or more. A small shift whose initial- and final-state parts nearly cancel can be off by a larger one. A member with unlike atoms of an element gives the sort that its note names. Unless the quantity names an element, that atom can be of another element from one member to the next, as the one that binds comes first. Outside metals each face has its own zero, its vacuum level, so a change of binding energy between faces includes that of their potentials, and spectra wouldn't show it as it stands. Members can differ in their site and coverage, and their own records have the known errors."], "members": [{"member": "Al", "note": "1s of O in AlClHO, bonded to H and Al; its sort is unchecked against measurements", "r²SCAN": 538.04, "HSE06": 538.0, "PBEsol": 538.06}, {"member": "B", "note": "1s of O in BClHO, bonded to H and B; its sort is unchecked against measurements", "r²SCAN": 538.77, "HSE06": 538.78, "PBEsol": 538.75}, {"member": "Sb", "note": "1s of O in ClHOSb, bonded to H and Sb; its own record has a doubt; its sort is unchecked against measurements. Its energy was slow to settle, probably as electrons drifted into a level that the hole pulls down, so every functional's value may include some or all of that transfer.", "HSE06": 537.88, "PBEsol": 537.94}]}, {"quantity": "shift from the substrate's own line, of a surface atom that the species has changed, in eV", "methods_and_checks": ["Plane-wave PAW DFT in VASP 6.6.1, as the difference of total energies with and without a core hole, corrected on a surface for the hole's periodic images. Each functional takes the same structure, which r²SCAN+rVV10 in our DFT code relaxed, mostly from a learned potential's proposal. Each element's binding energies are tied to one measured line, so the functionals' agreement on their size shows little, and it's their changes between members that test them. The runs have a frozen core, and on our test molecules r²SCAN's 2p shifts of Al, Si, P and S were on average 6 to 7% larger than all-electron PySCF's, by up to 0.6 eV, and some metals' were off by as large a share or more. A small shift whose initial- and final-state parts nearly cancel can be off by a larger one. A member with unlike atoms of an element gives the sort that its note names. Unless the quantity names an element, that atom can be of another element from one member to the next, as the one that binds comes first. Outside metals each face has its own zero, its vacuum level, so a change of binding energy between faces includes that of their potentials, and spectra wouldn't show it as it stands. Members can differ in their site and coverage, and their own records have the known errors."], "members": [{"member": "Al", "note": "1s of surface O bonded to Si, and to Al of the species; its sort is unchecked against measurements", "r²SCAN": -0.88, "HSE06": -0.9, "PBEsol": -0.84}, {"member": "B", "note": "1s of surface O bonded to Si, and to B of the species; its sort is unchecked against measurements", "r²SCAN": 0.48, "HSE06": 0.48, "PBEsol": 0.49}, {"member": "Sb", "note": "1s of surface O bonded to Si, and to Sb of the species; its own record has a doubt; its sort is unchecked against measurements. Its energy was slow to settle, probably as electrons drifted into a level that the hole pulls down, so every functional's value may include some or all of that transfer.", "HSE06": -0.79, "PBEsol": -0.71}]}]}